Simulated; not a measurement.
{"series": "Ions by the loss of X from In(thf)X3, in the gas", "what_changes": "the ligand X", "about": "These values are gathered from the members' own records, and the series may have further members that aren't given here. A pair of members is compared in the methods that have both. The methods disagree on it if two put it in opposite orders, each by more than any stated margin, and it's otherwise too close to tell if one is within that margin. Signs are counted likewise. A percentage is null where the mean size is within the margin. Agreement between methods doesn't show that they're right.", "quantities": [{"quantity": "the threshold at 0 K of dissociative attachment, with the electron on what is lost, in eV", "methods_and_checks": ["A threshold is the least energy that an electron has to bring for the parts at rest, with no barrier or resonance calculated, and a negative one means that the step gives out energy. Single points in PySCF, in a triple-zeta basis with diffuse functions (quadruple zeta for CCSD(T)), on ωB97X-D3(BJ) structures, with a shared spin–orbit shift and, unless the value is vertical, zero-point energy. A member may never have been made. Each ion has the lowest form that any start reached. Other isomers weren't searched for, and may lie lower. Thresholds of attachment aren't checked against measurements."], "members": [{"member": "e⁻ + InMe3(thf) → InMe2(thf) + CH3⁻ (X = Me)", "ωB97M-V": 2.81, "PBE0-D3(BJ)": 2.8, "r²SCAN-D4": 2.67, "B2GP-PLYP-D3(BJ)": 2.83}, {"member": "e⁻ + InF3(thf) → InF2(thf) + F⁻ (X = F)", "ωB97M-V": 1.4, "PBE0-D3(BJ)": 1.35, "r²SCAN-D4": 1.36, "B2GP-PLYP-D3(BJ)": 1.35}, {"member": "e⁻ + InCl3(thf) → InCl2(thf) + Cl⁻ (X = Cl)", "ωB97M-V": 0.43, "PBE0-D3(BJ)": 0.39, "r²SCAN-D4": 0.36, "B2GP-PLYP-D3(BJ)": 0.45}, {"member": "e⁻ + InBr3(thf) → InBr2(thf) + Br⁻ (X = Br)", "ωB97M-V": 0.16, "PBE0-D3(BJ)": 0.13, "r²SCAN-D4": 0.06, "B2GP-PLYP-D3(BJ)": 0.22}], "agreement": {"margin": 0.05, "all methods": {"on_each_member's_sign": {"agree": 4, "disagree": 0}, "on_each_pair's_order": {"agree": 6, "disagree": 0}}, "PBE0-D3(BJ) against ωB97M-V": {"on_each_member's_sign": {"agree": 4, "disagree": 0}, "on_each_pair's_order": {"agree": 6, "disagree": 0}, "mean_difference": -0.0325, "mean_absolute_difference_as_percent_of_the_mean_size": 2.7, "mean_absolute_difference_in_changes_between_members_as_percent_of_their_mean_size": 1.5}, "r²SCAN-D4 against ωB97M-V": {"on_each_member's_sign": {"agree": 4, "disagree": 0}, "on_each_pair's_order": {"agree": 6, "disagree": 0}, "mean_difference": -0.0875, "mean_absolute_difference_as_percent_of_the_mean_size": 7.3, "mean_absolute_difference_in_changes_between_members_as_percent_of_their_mean_size": 3.7}, "B2GP-PLYP-D3(BJ) against ωB97M-V": {"on_each_member's_sign": {"agree": 4, "disagree": 0}, "on_each_pair's_order": {"agree": 6, "disagree": 0}, "mean_difference": 0.0125, "mean_absolute_difference_as_percent_of_the_mean_size": 3.1, "mean_absolute_difference_in_changes_between_members_as_percent_of_their_mean_size": 3.7}}}, {"quantity": "the threshold at 0 K of dissociative ionisation, in eV", "methods_and_checks": ["A threshold is the least energy that an electron has to bring for the parts at rest, with no barrier or resonance calculated, and a negative one means that the step gives out energy. Single points in PySCF, in a triple-zeta basis with diffuse functions (quadruple zeta for CCSD(T)), on ωB97X-D3(BJ) structures, with a shared spin–orbit shift and, unless the value is vertical, zero-point energy. A member may never have been made. Each ion has the lowest form that any start reached. Other isomers weren't searched for, and may lie lower. The check that follows covers only the members that are marked as within it. On 16 measured thresholds of dissociative ionisation (of halomethanes, three hydrides and three carbonyls), ωB97M-V is off by a mean of 0.25 eV (2.1%), which passes the limit of 3% that was set beforehand, as do its trends."], "members": [{"member": "e⁻ + InMe3(thf) → InMe2(thf)⁺ + CH3 + 2 e⁻ (X = Me)", "ωB97M-V": 7.69, "PBE0-D3(BJ)": 7.53, "r²SCAN-D4": 7.42, "B2GP-PLYP-D3(BJ)": 7.54}, {"member": "e⁻ + InF3(thf) → InF2(thf)⁺ + F + 2 e⁻ (X = F)", "ωB97M-V": 11.96, "PBE0-D3(BJ)": 11.82, "r²SCAN-D4": 11.96, "B2GP-PLYP-D3(BJ)": 11.94}, {"member": "e⁻ + InCl3(thf) → InCl2(thf)⁺ + Cl + 2 e⁻ (X = Cl)", "ωB97M-V": 10.73, "PBE0-D3(BJ)": 10.66, "r²SCAN-D4": 10.75, "B2GP-PLYP-D3(BJ)": 10.66}, {"member": "e⁻ + InBr3(thf) → InBr2(thf)⁺ + Br + 2 e⁻ (X = Br)", "ωB97M-V": 9.97, "PBE0-D3(BJ)": 9.99, "r²SCAN-D4": 10.07, "B2GP-PLYP-D3(BJ)": 9.99}], "agreement": {"margin": 0.05, "all methods": {"on_each_member's_sign": {"agree": 4, "disagree": 0}, "on_each_pair's_order": {"agree": 6, "disagree": 0}}, "PBE0-D3(BJ) against ωB97M-V": {"on_each_member's_sign": {"agree": 4, "disagree": 0}, "on_each_pair's_order": {"agree": 6, "disagree": 0}, "mean_difference": -0.0875, "mean_absolute_difference_as_percent_of_the_mean_size": 1.0, "mean_absolute_difference_in_changes_between_members_as_percent_of_their_mean_size": 4.5}, "r²SCAN-D4 against ωB97M-V": {"on_each_member's_sign": {"agree": 4, "disagree": 0}, "on_each_pair's_order": {"agree": 6, "disagree": 0}, "mean_difference": -0.0375, "mean_absolute_difference_as_percent_of_the_mean_size": 1.0, "mean_absolute_difference_in_changes_between_members_as_percent_of_their_mean_size": 8.3}, "B2GP-PLYP-D3(BJ) against ωB97M-V": {"on_each_member's_sign": {"agree": 4, "disagree": 0}, "on_each_pair's_order": {"agree": 6, "disagree": 0}, "mean_difference": -0.055, "mean_absolute_difference_as_percent_of_the_mean_size": 0.6, "mean_absolute_difference_in_changes_between_members_as_percent_of_their_mean_size": 4.1}}}, {"quantity": "the threshold at 0 K of dissociative attachment, with the electron on what remains, in eV", "methods_and_checks": ["A threshold is the least energy that an electron has to bring for the parts at rest, with no barrier or resonance calculated, and a negative one means that the step gives out energy. Single points in PySCF, in a triple-zeta basis with diffuse functions (quadruple zeta for CCSD(T)), on ωB97X-D3(BJ) structures, with a shared spin–orbit shift and, unless the value is vertical, zero-point energy. A member may never have been made. Each ion has the lowest form that any start reached. Other isomers weren't searched for, and may lie lower. Thresholds of attachment aren't checked against measurements."], "members": [{"member": "e⁻ + InMe3(thf) → InMe2(thf)⁻ (as loosely held pieces) + CH3 (X = Me)", "note": "InMe2(thf)⁻ has 1 stretched or broken In–O bond (5.27 Å). Without the long bond, its pieces are C2H6In (Hirshfeld charge -0.94) and C4H8O (Hirshfeld charge -0.06). So this value isn't comparable with an intact ion's.", "ωB97M-V": 1.85, "PBE0-D3(BJ)": 1.72, "r²SCAN-D4": 1.57, "B2GP-PLYP-D3(BJ)": 1.76}, {"member": "e⁻ + InF3(thf) → InF2(thf)⁻ (as loosely held pieces) + F (X = F)", "note": "InF2(thf)⁻ has 1 stretched or broken In–O bond (5.57 Å). Without the long bond, its pieces are InF2 (Hirshfeld charge -0.84) and C4H8O (Hirshfeld charge -0.16). So this value isn't comparable with an intact ion's.", "ωB97M-V": 2.08, "PBE0-D3(BJ)": 1.97, "r²SCAN-D4": 2.12, "B2GP-PLYP-D3(BJ)": 2.06}, {"member": "e⁻ + InCl3(thf) → InCl2(thf)⁻ + Cl (X = Cl)", "ωB97M-V": 1.19, "PBE0-D3(BJ)": 1.14, "r²SCAN-D4": 1.21, "B2GP-PLYP-D3(BJ)": 1.1}, {"member": "e⁻ + InBr3(thf) → InBr2(thf)⁻ + Br (X = Br)", "ωB97M-V": 0.53, "PBE0-D3(BJ)": 0.58, "r²SCAN-D4": 0.66, "B2GP-PLYP-D3(BJ)": 0.55}], "agreement": {"margin": 0.05, "all methods": {"on_each_member's_sign": {"agree": 4, "disagree": 0}, "on_each_pair's_order": {"agree": 6, "disagree": 0}}, "PBE0-D3(BJ) against ωB97M-V": {"on_each_member's_sign": {"agree": 4, "disagree": 0}, "on_each_pair's_order": {"agree": 6, "disagree": 0}, "mean_difference": -0.06, "mean_absolute_difference_as_percent_of_the_mean_size": 6.0, "mean_absolute_difference_in_changes_between_members_as_percent_of_their_mean_size": 11.3}, "r²SCAN-D4 against ωB97M-V": {"on_each_member's_sign": {"agree": 4, "disagree": 0}, "on_each_pair's_order": {"agree": 6, "disagree": 0}, "mean_difference": -0.0225, "mean_absolute_difference_as_percent_of_the_mean_size": 8.3, "mean_absolute_difference_in_changes_between_members_as_percent_of_their_mean_size": 23.5}, "B2GP-PLYP-D3(BJ) against ωB97M-V": {"on_each_member's_sign": {"agree": 4, "disagree": 0}, "on_each_pair's_order": {"agree": 6, "disagree": 0}, "mean_difference": -0.045, "mean_absolute_difference_as_percent_of_the_mean_size": 3.9, "mean_absolute_difference_in_changes_between_members_as_percent_of_their_mean_size": 7.5}}}]}